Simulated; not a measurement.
{"material": "amorphous SiO₂/largely crystalline HfO₂ with an oxide layer of 50% La and 50% Na", "family": "dipole layers between amorphous silica and largely crystalline hafnia", "design": {"dopant": "Na", "codopant": "La", "share": 50}, "added_cations_1e14_per_cm2": {"La": 3.63, "Na": 3.63}, "method": "Learned potentials made this structure. NEP89 quenched the two films, and PET-MAD relaxed them, and then, with every mass set to 25 u, melted the middle of the stack at 5000 K, held it at 3200 K for 4.5 ps, cooled it to 1400 K in 9 ps and then to 100 K, and relaxed it. r²SCAN at 500 eV (PAW, Γ point, dipole correction) then relaxed it for up to 12 steps, towards 0.12 eV/Å. Atoms tagged 0 stayed where the potentials put them, and those tagged 2 moved as one body. The undoped stacks' and crystalline oxides' values were calculated beforehand in the DFT code, with the same PAW files. A threshold shift is the vacuum step of a blank, which is the same stack with a layer of HfO₂, less this stack's.", "check_against_measurements": "This method missed its check: for six elements, differences between mean shifts were 0.32 V off, where 0.25 was allowed and predicting no change gives 0.44. That supports a large change's direction, and not its size. The other quantities are unchecked. No measured shift was compared for Na.", "limits": "There is no silicon channel, gate metal or fixed charge, and the layer was put at the interface by hand. The potentials have no explicit long-range electrostatics. PET-MAD's energies favour large dipoles more than r²SCAN's do, so it probably exaggerates differences between layers. The slab's free faces can set its gap. The melt's height is fixed by an assumed volume for each oxide, which the added thickness mostly repeats.", "note": "This is one small glass. Its step scatters from glass to glass by 0.6 to 1.2 V, depending on the layer, so only the mean of many is a prediction. A state's shares are as the DFT code divides it among the atoms, and another division would give other shares.", "zero_of_the_shifts": "The blank only adds HfO₂ to HfO₂, which should shift nothing, yet its vacuum step lies 0.26 ± 0.05 V from that of the stack with no layer, for an unknown cause. So the zero of these shifts is unsure by about that much, and those from the blank were mostly more negative than the measured ones.", "threshold_shift_of_all_cells_V": {"mean": -1.167, "standard_error": 0.083, "cells": 125, "mean_from_the_stack_with_no_layer": -0.897}, "r2SCAN": {"vacuum_step_hafnia_less_silica_eV": -0.826, "slab_gap_eV": 4.312, "highest_filled_state_shares": {"O": 0.94, "Si": 0.04, "Hf": 0.0, "La": 0.0, "Na": 0.01}, "lowest_empty_state_shares": {"O": 0.4, "Si": 0.0, "Hf": 0.53, "La": 0.07, "Na": 0.0}, "threshold_shift_V": -1.031, "largest_force_left_eV_per_angstrom": 0.106, "dopants": {"La": {"effective_coordination_number": 4.76, "oxygen_bond_angstrom": 2.401, "share_of_its_oxygens_on_Si": 0.48, "share_of_its_oxygens_on_Hf": 0.67}, "Na": {"effective_coordination_number": 4.52, "oxygen_bond_angstrom": 2.427, "share_of_its_oxygens_on_Si": 0.81, "share_of_its_oxygens_on_Hf": 0.33}}, "Si_O_Si_bridges": 40, "oxygens_on_one_Si": 16, "O_O_bonds": 0}, "structure_from_the_learned_potentials": {"cell_angstrom": [10.5, 10.5, 29.0], "elements": "O O Si O Si O O O O O Si Si O O O O O O O Si O O Si O O O O O Si O O O O Si O Si O Si O O Si O O O Si O O O Si O Si Si Si Si Si O O O O O O O O O Si Si Si Si O Si O Si Hf O O O Hf Hf O O O O O O Hf Hf O O O O O O O O O O O O O O O Hf Hf O O Hf Hf O O Hf Hf O O O Hf O O Hf Hf Hf O Hf O O O O O Hf O O Hf Hf O Hf O O O O Hf Hf O O Hf Hf La La O O La O Na O O Na O O Na O La Na", "tags": "0001001101111000001110110011010100000101011001001011111111001111100000001122122121212221211112212222221121111222212211221121211222112111121211121111111111111111", "positions_angstrom": [[3.497, 2.172, 6.32], [4.709, 10.22, 8.646], [0.591, 2.062, 8.681], [7.276, 2.445, 9.266], [2.102, 1.363, 6.33], [1.678, 7.81, 5.222], [0.904, 0.163, 11.035], [2.371, 4.831, 14.637], [9.574, 1.588, 8.338], [8.759, 0.552, 10.556], [7.048, 3.963, 9.717], [10.071, 4.283, 10.757], [5.89, 3.994, 10.85], [1.025, 2.388, 5.664], [9.637, 4.157, 6.412], [4.038, 8.484, 5.874], [7.383, 0.137, 8.289], [5.687, 0.768, 6.48], [4.92, 8.425, 10.642], [5.161, 5.146, 11.765], [0.061, 5.686, 9.967], [10.448, 8.305, 8.955], [4.516, 1.028, 9.609], [8.462, 4.308, 10.394], [1.365, 6.654, 7.602], [8.922, 6.267, 8.033], [8.385, 7.275, 10.422], [2.385, 7.713, 9.851], [2.509, 8.99, 5.98], [2.254, 1.555, 12.908], [2.26, 10.498, 5.454], [3.049, 1.309, 10.244], [4.19, 7.248, 8.25], [8.236, 1.189, 9.157], [9.948, 6.637, 5.687], [6.011, 10.142, 7.621], [7.526, 5.428, 5.993], [3.988, 7.373, 9.876], [5.747, 3.474, 6.394], [3.389, 9.948, 12.13], [4.978, 2.168, 6.934], [9.598, 9.092, 12.215], [0.37, 2.862, 10.195], [4.911, 2.234, 8.577], [9.001, 5.64, 6.541], [8.623, 2.355, 14.748], [5.216, 6.1, 6.354], [1.629, 1.094, 7.878], [2.352, 0.663, 11.601], [0.963, 3.523, 8.041], [4.975, 9.703, 11.696], [9.532, 6.921, 9.404], [2.066, 7.565, 18.086], [3.847, 4.215, 14.453], [9.874, 0.04, 11.658], [4.155, 5.932, 10.651], [9.778, 1.07, 12.926], [4.253, 4.353, 12.866], [6.573, 4.87, 8.447], [2.074, 9.091, 7.532], [8.277, 10.263, 14.85], [5.418, 0.587, 10.893], [2.267, 5.944, 18.187], [4.954, 4.875, 15.486], [9.369, 0.907, 14.5], [6.244, 4.941, 6.84], [4.938, 7.596, 6.882], [1.471, 7.997, 8.528], [6.199, 8.6, 7.154], [1.042, 6.544, 6.003], [1.518, 5.007, 5.719], [0.704, 3.779, 6.439], [9.83, 9.593, 19.587], [4.669, 9.85, 15.45], [6.338, 6.589, 21.963], [9.838, 4.066, 21.773], [7.2, 1.374, 18.629], [8.088, 5.473, 22.255], [8.084, 9.353, 23.709], [8.139, 0.169, 20.067], [6.338, 4.064, 21.771], [6.488, 6.347, 18.496], [2.838, 6.588, 21.965], [10.149, 10.354, 17.853], [4.588, 5.474, 22.255], [1.086, 0.226, 22.241], [8.091, 6.914, 23.775], [7.861, 2.877, 19.93], [9.837, 1.345, 21.955], [6.776, 9.906, 17.898], [8.278, 5.324, 20.187], [0.295, 0.823, 15.348], [4.655, 0.09, 20.052], [4.585, 9.354, 23.713], [4.588, 6.913, 23.778], [9.032, 2.111, 17.906], [6.335, 9.317, 21.76], [4.586, 4.1, 23.724], [9.838, 6.591, 21.953], [4.586, 1.658, 23.77], [9.838, 9.32, 21.758], [6.339, 8.063, 23.346], [0.588, 1.516, 17.374], [4.522, 5.067, 20.081], [2.838, 9.314, 21.759], [7.524, 6.348, 16.721], [9.761, 3.524, 19.72], [3.321, 8.435, 18.685], [3.451, 3.567, 17.791], [1.087, 5.474, 22.254], [9.838, 8.061, 23.34], [1.088, 4.1, 23.726], [1.087, 1.657, 23.772], [0.775, 5.205, 20.131], [2.838, 8.063, 23.346], [2.837, 1.34, 21.954], [8.552, 8.024, 19.733], [5.13, 3.196, 16.783], [9.838, 2.807, 23.353], [6.337, 2.806, 23.352], [9.618, 4.716, 18.104], [6.569, 9.946, 15.902], [8.086, 4.1, 23.728], [6.442, 1.569, 16.582], [2.836, 4.064, 21.77], [6.695, 7.872, 15.8], [1.057, 2.759, 19.093], [4.586, 0.224, 22.239], [1.083, 6.912, 23.775], [6.337, 1.341, 21.957], [8.752, 3.469, 16.359], [2.9, 10.283, 19.298], [8.087, 1.658, 23.774], [2.655, 4.354, 19.392], [1.098, 0.062, 20.146], [2.456, 0.673, 17.53], [5.65, 2.688, 18.806], [1.086, 9.352, 23.712], [9.716, 6.502, 19.206], [8.087, 0.227, 22.24], [1.86, 7.748, 16.503], [8.721, 5.253, 15.394], [6.442, 4.45, 19.545], [2.837, 2.806, 23.349], [0.758, 5.632, 16.02], [2.881, 0.507, 14.915], [3.972, 2.645, 15.054], [0.755, 7.932, 19.068], [7.768, 7.852, 12.528], [6.01, 9.359, 12.832], [8.079, 4.065, 13.048], [9.245, 7.068, 17.323], [6.266, 6.027, 12.478], [2.179, 4.97, 9.421], [10.201, 4.4, 12.316], [0.299, 3.301, 16.255], [0.825, 3.09, 13.6], [6.961, 4.237, 17.23], [6.193, 8.446, 19.57], [4.347, 7.367, 15.609]]}, "structure_after_r2SCAN": {"cell_angstrom": [10.5, 10.5, 29.0], "elements": "O O Si O Si O O O O O Si Si O O O O O O O Si O O Si O O O O O Si O O O O Si O Si O Si O O Si O O O Si O O O Si O Si Si Si Si Si O O O O O O O O O Si Si Si Si O Si O Si Hf O O O Hf Hf O O O O O O Hf Hf O O O O O O O O O O O O O O O Hf Hf O O Hf Hf O O Hf Hf O O O Hf O O Hf Hf Hf O Hf O O O O O Hf O O Hf Hf O Hf O O O O Hf Hf O O Hf Hf La La O O La O Na O O Na O O Na O La Na", "tags": "0001001101111000001110110011010100000101011001001011111111001111100000001122122121212221211112212222221121111222212211221121211222112111121211121111111111111111", "positions_angstrom": [[3.497, 2.172, 6.32], [4.709, 10.22, 8.646], [0.591, 2.062, 8.681], [7.276, 2.438, 9.306], [2.102, 1.363, 6.33], [1.678, 7.81, 5.222], [0.861, 0.155, 10.926], [2.156, 5.194, 14.242], [9.574, 1.588, 8.338], [8.715, 0.436, 10.497], [7.075, 3.972, 9.704], [10.103, 4.316, 10.718], [5.952, 4.048, 10.856], [1.025, 2.388, 5.664], [9.637, 4.157, 6.412], [4.038, 8.484, 5.874], [7.383, 0.137, 8.289], [5.687, 0.768, 6.48], [4.913, 8.471, 10.662], [5.144, 5.212, 11.678], [0.107, 5.699, 9.91], [10.448, 8.305, 8.955], [4.488, 1.038, 9.59], [8.506, 4.337, 10.318], [1.365, 6.654, 7.602], [8.922, 6.267, 8.033], [8.439, 7.276, 10.47], [2.39, 7.768, 9.854], [2.509, 8.99, 5.98], [2.136, 1.612, 12.792], [2.26, 10.498, 5.454], [3.011, 1.336, 10.18], [4.19, 7.248, 8.25], [8.236, 1.189, 9.157], [9.948, 6.637, 5.687], [6.011, 10.142, 7.621], [7.526, 5.428, 5.993], [3.988, 7.433, 9.858], [5.747, 3.474, 6.394], [3.308, 9.979, 12.059], [4.978, 2.168, 6.934], [9.619, 9.177, 12.33], [0.38, 2.878, 10.19], [4.911, 2.234, 8.577], [9.001, 5.64, 6.541], [8.481, 2.754, 14.403], [5.216, 6.1, 6.354], [1.629, 1.094, 7.878], [2.285, 0.695, 11.519], [0.963, 3.523, 8.041], [4.906, 9.77, 11.695], [9.547, 6.924, 9.401], [1.875, 8.102, 17.567], [3.586, 4.467, 14.187], [9.856, 0.07, 11.614], [4.181, 5.97, 10.544], [9.727, 1.281, 12.695], [4.108, 4.426, 12.641], [6.573, 4.87, 8.447], [2.074, 9.091, 7.532], [8.167, 10.665, 14.595], [5.37, 0.638, 10.893], [1.951, 6.466, 17.641], [4.68, 5.212, 15.162], [9.238, 1.305, 14.242], [6.244, 4.941, 6.84], [4.938, 7.596, 6.882], [1.471, 7.997, 8.528], [6.199, 8.6, 7.154], [1.042, 6.544, 6.003], [1.518, 5.007, 5.719], [0.704, 3.779, 6.439], [9.572, 10.15, 19.161], [4.505, 10.14, 15.245], [6.078, 7.194, 21.528], [9.578, 4.671, 21.338], [6.994, 1.898, 18.23], [7.828, 6.079, 21.82], [7.824, 9.958, 23.274], [7.898, 0.723, 19.665], [6.078, 4.67, 21.336], [6.28, 6.869, 18.062], [2.578, 7.193, 21.53], [9.842, 10.948, 17.454], [4.327, 6.08, 21.82], [0.826, 0.831, 21.806], [7.831, 7.519, 23.34], [7.606, 3.427, 19.542], [9.577, 1.95, 21.52], [6.62, 10.36, 17.522], [8.05, 5.892, 19.746], [0.144, 1.334, 15.107], [4.386, 0.604, 19.64], [4.325, 9.959, 23.278], [4.328, 7.518, 23.343], [8.832, 2.693, 17.565], [6.075, 9.922, 21.324], [4.326, 4.705, 23.289], [9.578, 7.196, 21.518], [4.325, 2.263, 23.335], [9.578, 9.925, 21.322], [6.078, 8.668, 22.91], [0.389, 2.086, 17.1], [4.276, 5.664, 19.648], [2.578, 9.92, 21.324], [7.391, 6.8, 16.345], [9.468, 4.121, 19.308], [3.151, 8.868, 18.266], [3.214, 4.044, 17.486], [0.826, 6.079, 21.819], [9.578, 8.667, 22.905], [0.828, 4.705, 23.291], [0.827, 2.262, 23.337], [0.522, 5.845, 19.698], [2.578, 8.668, 22.911], [2.576, 1.946, 21.518], [8.343, 8.553, 19.284], [4.878, 3.589, 16.454], [9.577, 3.412, 22.918], [6.077, 3.412, 22.916], [9.309, 5.295, 17.658], [6.416, 10.342, 15.546], [7.826, 4.705, 23.292], [6.249, 2.009, 16.214], [2.576, 4.669, 21.335], [6.6, 8.263, 15.347], [0.803, 3.38, 18.755], [4.326, 0.83, 21.804], [0.822, 7.518, 23.34], [6.077, 1.946, 21.522], [8.546, 3.957, 15.964], [2.63, 10.659, 19.007], [7.827, 2.263, 23.338], [2.397, 4.943, 18.974], [0.81, 0.654, 19.728], [2.198, 1.104, 17.263], [5.428, 3.181, 18.444], [0.826, 9.958, 23.277], [9.536, 7.072, 18.737], [7.827, 0.833, 21.805], [1.754, 8.375, 15.982], [8.515, 5.724, 14.932], [6.199, 4.989, 19.117], [2.577, 3.412, 22.914], [0.528, 6.158, 15.47], [2.57, 0.551, 14.841], [3.62, 2.948, 14.876], [0.582, 8.54, 18.55], [7.704, 7.964, 12.542], [5.928, 9.478, 12.858], [7.986, 4.375, 12.787], [9.104, 7.626, 16.837], [6.2, 6.118, 12.436], [2.237, 4.951, 9.416], [10.194, 4.522, 12.266], [0.086, 3.842, 15.914], [0.826, 3.243, 13.552], [6.739, 4.698, 16.839], [5.944, 8.944, 19.162], [4.271, 7.716, 15.113]]}, "run_times": ["melt and quench of 2 cells with the learned potential PET-MAD, 64 runs (160 atoms): 2,275 to 6,032 s each on 4 vCPUs (AMD EPYC, Intel Xeon).", "r²SCAN relaxation, 125 runs (160 atoms): 146 to 963 s each on 16 vCPUs (AMD EPYC, Intel Xeon).", "HSE06 single point, 4 runs (160 atoms): 442 to 851 s each on 16 vCPUs (AMD EPYC, Intel Xeon)."]}